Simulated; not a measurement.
{"formula": "Sr3PbTe4", "space_group": "P4/mmm", "property": "refractive index and optical absorption", "method": {"name": "r²SCAN with spin–orbit coupling, by independent particles, with the shift that would give HSE06's gap without the coupling, and without excitons, local fields or phonons", "program": "dft", "known_error": "In our tests it missed 15 measured gaps of compounds of Tl, Pb or Bi by 0.4 eV on average, mostly too low, and eight refractive indices were 4% too high."}, "notes": ["Each transition is smeared by 0.1 eV, which limits how well an onset is placed.", "The remaining notes are on the crystal's structure and ground state.", "Without spin–orbit coupling, the gap in r²SCAN+rVV10 of a compound of Pb, Bi or Po can be far wider than the real one, as it is in PbTe and Bi₂Te₃.", "With spin–orbit coupling a gap in r²SCAN+rVV10 is usually too narrow, so it needn't be nearer the real one than the gap without."], "caution": "Some of these results are doubtful; see the notes after them.", "structure": {"cell": {"a": 4.681, "c": 13.278}, "sites": [["Sr", "1a", 0, 0, 0], ["Sr", "2h", 0.5, 0.5, 0.2517], ["Pb", "1b", 0, 0, 0.5], ["Te", "1c", 0.5, 0.5, 0], ["Te", "1d", 0.5, 0.5, 0.5], ["Te", "2g", 0, 0, 0.2523]], "relaxed_in": "r²SCAN+rVV10", "starting_structure": "a calculated one, made by putting other elements into a structure from the Materials Project or the Crystallography Open Database and relaxing it with the learned potential PET-OMat"}, "values": {"refractive_index_at_long_wavelengths": 3.03, "electronic_permittivity": 9.15, "refractive_index_at_589_nm": 3.59, "refractive_index_at_589_nm_by_polarisation": {"across c": 3.96, "along c": 3.19}, "birefringence_at_long_wavelengths": 0.466, "birefringence_at_589_nm": 0.765, "abbe_number": null, "onset_of_direct_absorption_at_1_per_μm_eV": 1.15, "onset_above_band_gap_eV": 0.0, "onset_of_direct_absorption_at_10_per_μm_eV": 1.68, "direct_absorption_at_589_nm_per_μm": 47, "efficiency_of_an_ideal_solar_cell_0.5_μm_thick_by_direct_absorption_percent": 33.2}, "ground_state": {"method": "r²SCAN+rVV10", "program": "dft", "energy_above_hull_meV_per_atom": 8, "magnetic_order": "none"}, "notes_on_the_results": {"notes": ["Every transition is moved up by 0.16 eV, which without the coupling would make the least direct gap 1.83 eV, as in HSE06. The coupling narrows r²SCAN's least direct gap by 0.68 eV, to 1.00 eV, which the shift makes 1.15 eV. It narrows r²SCAN's band gap by 0.68 eV, and the same change turns the 1.83 eV in HSE06 into 1.15 eV.", "The absorption at 589 nm is rough: near that height above the edge, a sum on this k-mesh without the coupling is up to 30% off the converged absorption. The absorption that is given below without the coupling is the converged one.", "Some polarisation reaches 1 per μm at 1.15 eV, and at 2.02 eV all of them do, a spread of 0.87 eV. By axis, it is first reached at 1.15 eV across c and 2.02 eV along c.", "Up to 8 eV, the mean ε₂, smoothed by 0.1 eV, has peaks of 12 at 2.1 eV and 8.9 at 4.1 eV.", "Light of 589 nm lies above the direct gap, so the index there is the real part of a complex one, which we haven't tested and which can change fast with the wavelength. The mean index doesn't rise from 656 nm to 486, where it is 3.86 and 2.52, so it has no Abbe number.", "Sunlight (AM1.5G) offers 42.2 mA/cm² above the band gap of 1.15 eV, of which a film 500 nm thick on a mirror, with no reflection at its front, absorbs 41.9. With only the radiative loss of a perfect absorber with that gap, a film's efficiency would be 33.2%.", "Without the coupling, by the same functional and shift, absorption would reach 1 per μm at 1.85 eV, which is 0.02 eV above its band gap of 1.83 eV; the spread between polarisations would be 1.25 eV; at 589 nm the absorption would be 5.6 per μm and the index 4.04; a film's efficiency would be 25.3%."]}, "run_times": {"this_property": ["r²SCAN single point, 2 runs (8 atoms): 19 s (32 k-points) and 23 s (128 k-points) on 4 vCPUs (Intel Xeon).", "r²SCAN single point with band energies, 2 runs (8 atoms, 32 k-points): 24 s (bands at 42 k-points) and 24 s (bands at 24 k-points) on 4 vCPUs (Intel Xeon).", "HSE06 single point with band energies (8 atoms, 36 k-points, bands at 5 k-points): 49 s on 16 vCPUs (AMD EPYC).", "r²SCAN+SOC single point with band energies (8 atoms, 32 k-points, with a search for the band edges over many further k-points): 19 s on 16 vCPUs (Intel Xeon).", "r²SCAN+SOC single point with independent-particle optics (8 atoms, 144 k-points, 3,888-point k-mesh for the optics, 238 bands): 13 min on 16 vCPUs (Intel Xeon).", "r²SCAN single point with independent-particle optics (8 atoms, 144 k-points, 3,888-point k-mesh for the optics, 119 bands): 1.7 min on 16 vCPUs (Intel Xeon).", "r²SCAN single point with independent-particle optics (8 atoms, 72 k-points, 119 bands, k·p interpolation between the k-points): 2.5 min on 4 vCPUs (Intel Xeon).", "Together these used 4.6 vCPU-hours."]}}